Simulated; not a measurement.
{"formula": "NaBaP3O6N3H3", "space_group": "C2/m", "property": "electric field gradients and quadrupole couplings", "method": {"name": "r²SCAN", "program": "dft", "known_error": "In our tests on 74 crystals, 83 quadrupole couplings of various elements lay typically 10% from the measured ones, and within 25% four times in five, though small ones can be far off."}, "notes": ["The gradients are for atoms at rest. Vzz is the tensor's principal value of largest size. A coupling is the size of eQVzz/h, for the isotope's tabulated quadrupole moment Q (Stone, IAEA, INDC(NDS)-0833, 2021). A site's number counts its element's sites in the structure's order.", "Our tests had no ²H, and no ¹⁴N in a molecule. Where water or a CH₃, NH₃ or NH₄ group turns, a measured coupling is an average, and can be far smaller.", "The remaining notes are on the crystal's structure and ground state.", "The gap in r²SCAN is typically 20 to 30% too narrow, by our tests."], "structure": {"cell": {"a": 10.831, "b": 10.33, "c": 7.923, "beta": 115.48}, "sites": [["Na", "4g", 0, 0.1787, 0], ["Ba", "4i", 0.4311, 0, 0.1933], ["P", "4i", 0.1994, 0, 0.4152], ["P", "8j", 0.2061, 0.1427, 0.7409], ["O", "4i", 0.1084, 0, 0.208], ["O", "4i", 0.3512, 0, 0.4741], ["O", "8j", 0.1176, 0.2436, 0.7701], ["O", "8j", 0.1403, 0.3492, 0.1584], ["N", "4i", 0.166, 0, 0.8108], ["N", "8j", 0.1595, 0.1284, 0.5111], ["H", "4i", 0.0669, 0, 0.7951], ["H", "8j", 0.0787, 0.1831, 0.4251]], "relaxed_in": "r²SCAN", "starting_structure": "a measured one from the Crystallography Open Database"}, "values": {"sites": {"Na": {"Vzz_1e21_V_per_m2": 1.43, "asymmetry": 0.41, "Vzz_axis": "at 82° to its shortest bond (to O)", "isotope": "23Na", "quadrupole_coupling_size_MHz": 3.59, "highest_NQR_line_MHz": 1.85}, "Ba": {"Vzz_1e21_V_per_m2": 6.05, "asymmetry": 0.51, "isotope": "137Ba", "quadrupole_coupling_size_MHz": 34.5, "highest_NQR_line_MHz": 18.0}, "P1": {"Vzz_1e21_V_per_m2": -3.76, "asymmetry": 0.67}, "P2": {"Vzz_1e21_V_per_m2": -4.57, "asymmetry": 0.62}, "O1": {"Vzz_1e21_V_per_m2": 7.64, "asymmetry": 0.04, "isotope": "17O", "quadrupole_coupling_size_MHz": 4.73, "highest_NQR_line_MHz": 1.42}, "O2": {"Vzz_1e21_V_per_m2": 7.56, "asymmetry": 0.44, "isotope": "17O", "quadrupole_coupling_size_MHz": 4.68, "highest_NQR_line_MHz": 1.36}, "O3": {"Vzz_1e21_V_per_m2": 7.74, "asymmetry": 0.12, "isotope": "17O", "quadrupole_coupling_size_MHz": 4.79, "highest_NQR_line_MHz": 1.43}, "O4": {"Vzz_1e21_V_per_m2": 7.65, "asymmetry": 0.3, "isotope": "17O", "quadrupole_coupling_size_MHz": 4.73, "highest_NQR_line_MHz": 1.4}, "N1": {"Vzz_1e21_V_per_m2": -6.69, "asymmetry": 0.06, "isotope": "14N", "quadrupole_coupling_size_MHz": 3.3, "highest_NQR_line_MHz": 2.53}, "N2": {"Vzz_1e21_V_per_m2": -8.87, "asymmetry": 0.07, "isotope": "14N", "quadrupole_coupling_size_MHz": 4.39, "highest_NQR_line_MHz": 3.36}, "H1": {"Vzz_1e21_V_per_m2": 3.06, "asymmetry": 0.15, "isotope": "2H", "quadrupole_coupling_size_MHz": 0.212, "highest_NQR_line_MHz": 0.166}, "H2": {"Vzz_1e21_V_per_m2": 3.37, "asymmetry": 0.17, "isotope": "2H", "quadrupole_coupling_size_MHz": 0.233, "highest_NQR_line_MHz": 0.185}}}, "ground_state": {"method": "r²SCAN", "program": "dft", "energy_above_hull_meV_per_atom": 0, "magnetic_order": "none"}, "run_times": {"this_property": ["r²SCAN single point with electric field gradients (34 atoms, 100 k-points): 10 s on 16 vCPUs (AMD EPYC)."]}}